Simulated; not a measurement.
{"formula": "YCu4Zn", "space_group": "F-43m", "property": "electric field gradients and quadrupole couplings", "method": {"name": "r²SCAN", "program": "dft", "known_error": "In our tests on 74 crystals, 83 quadrupole couplings of various elements lay typically 10% from the measured ones, and within 25% four times in five, though small ones can be far off."}, "notes": ["The gradients are for atoms at rest. Vzz is the tensor's principal value of largest size. A coupling is the size of eQVzz/h, for the isotope's tabulated quadrupole moment Q (Stone, IAEA, INDC(NDS)-0833, 2021)."], "structure": {"cell": {"a": 7.037}, "sites": [["Y", "4a", 0, 0, 0], ["Cu", "16e", 0.6237, 0.6237, 0.6237], ["Zn", "4c", 0.25, 0.25, 0.25]], "relaxed_in": "r²SCAN", "starting_structure": "a calculated one from the Alexandria database"}, "values": {"sites": {"Y": {"Vzz_1e21_V_per_m2": 0.0}, "Cu": {"Vzz_1e21_V_per_m2": -5.52, "asymmetry": 0.0, "Vzz_axis": "along ⟨111⟩", "isotope": "63Cu", "quadrupole_coupling_size_MHz": 29.4, "highest_NQR_line_MHz": 14.7}, "Zn": {"Vzz_1e21_V_per_m2": 0.0}}}, "ground_state": {"method": "r²SCAN", "program": "dft", "energy_above_hull_meV_per_atom": 14, "magnetic_order": "none"}, "notes_on_the_results": {"notes": ["Among the atoms of Cu, Vzz lies along 4 different directions.", "By Löwdin's projections, Cu's d orbitals hold 9.76 electrons, and dxy + dx²−y² − (dxz + dyz)/2 − dz² is −0.01, with z along the axis of Vzz. These counts move charge from anions to cations, so they compare only between sites with like neighbours, and to about 0.03 electron. A positive imbalance makes Vzz more positive, but uneven p orbitals, which aren't counted, often outweigh it."]}, "run_times": {"this_property": ["r²SCAN single point with electric field gradients, 2 runs (6 atoms): 19 s (13×13×13 k-mesh) and 32 s (17×17×17 k-mesh) on 4 vCPUs (AMD EPYC).", "r²SCAN single point (6 atoms, 1,024 k-points): 13 s on 4 vCPUs (AMD EPYC).", "Together these used 4.3 vCPU-minutes."]}}